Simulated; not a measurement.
{"material": "amorphous Zr₆₉Al₁₉Hf₆Y₆ oxide", "family": "amorphous high-κ oxides", "design": {"base": "Zr", "second": "Hf", "second_percent": 6, "third": "Al", "third_percent": 19, "fourth": "Y", "fourth_percent": 6, "nitrogen": 0}, "nominal_atomic_percent": {"Al": 6.61, "Hf": 2.09, "O": 65.22, "Y": 2.09, "Zr": 24.0}, "method": "One cell of this glass, which learned potentials quenched from the melt and DFT then relaxed. One cell's values scatter about the glass's. Springs kept the hot anions from pairing. So fast a quench leaves more disorder than a real glass has, and the composition may really crystallise or unmix. VASP then calculated the cells in r²SCAN+rVV10 at one k-point, without spin. A cell counts as relaxed if no force is over 0.15 eV/Å. A learned potential proposes how the ions follow a strain or a field, and directions in which it slides are pinned. That can leave one cell's modulus a fifth too high. The moduli are Voigt's averages, an upper bound. Neighbours are counted within 1.32 times the cation's usual distance to its three nearest anions, and their means are over the cations. The mean bond length averages each kind of bond's median. The formation energy is from the elements' crystals and molecules, whose runs had their own cutoff and k-meshes, with no correction. The electrons' responses are plain r²SCAN's. The spectrum is of independent electrons on a finer mesh, with the empty bands raised by HSE06's shift. Tauc's line is fitted where α is 30,000 to 200,000 per cm, and no gap is given where it ends well below the cells' lowest transitions. The index is at 633 nm, from ε∞ in a finite field, with that spectrum's dispersion.", "check_against_measurements": {"summary": "Against measurements on dense films and bulk glasses of oxides and oxynitrides, this method's mean error, and its root-mean-square error in a change, were: density 1% low and 5% (45 cases); Young's modulus 18% low and 21% (29 cases); index 1% high and 3% (34 cases); dielectric constant κ 3% low and 37% (76 cases); Tauc gap 13% low and 23% (31 cases, and 1 with no value). Over amorphous materials of all sorts, they were 1% high and 2% for 50 bond lengths, and 1% high and 13% for 53 coordination numbers. No formation energy or thermal conductivity was compared.", "properties": {"density": {"bar": "met", "least_change_taken_as_resolved": "12%"}, "Young's modulus": {"bar": "missed, with an error in a change of 21% (23% among films), against a bar of 11% and 64% for predicting no change", "least_change_taken_as_resolved": "26%"}, "refractive index": {"bar": "missed, with an error in a change of 4.1% among films, against a bar of 3.5% and 19% for predicting no change", "least_change_taken_as_resolved": "7%"}, "dielectric constant κ": {"bar": "missed, with an error in a change of 37% (45% among films), against a bar of 15% and 90% for predicting no change", "least_change_taken_as_resolved": "57%"}, "Tauc gap": {"bar": "missed, with an error in a change of 23%, against a bar of 9% and 39% for predicting no change", "least_change_taken_as_resolved": "26%"}, "mean bond length": {"bar": "missed, with an error in a change of 2.7% among films, against a bar of 2% and 22% for predicting no change", "least_change_taken_as_resolved": "4%"}, "mean coordination number": {"bar": "missed, with an error in a change of 13% (15% among films), against a bar of 10% and 69% for predicting no change", "least_change_taken_as_resolved": "17%"}}}, "known_limit": "In the comparison with measurements, five of nine films with much La or Zr had a calculated κ of 1.6 to 1.8 times the measured one, though two of LaLuO₃ had a third too little. So a rise in κ that comes from adding either may not be real.", "atoms_in_the_cell": {"Al": 7, "Hf": 2, "O": 64, "Y": 1, "Zr": 24}, "density_g_per_cm3": 5.308, "youngs_modulus_gpa": 144.614, "mean_coordination": 6.147, "mean_bond_length_angstrom": 2.085, "formation_energy_ev_per_atom": -3.588, "static_dielectric_constant": 18.843, "refractive_index": 2.08, "tauc_gap_ev": 5.181, "bulk_modulus_gpa": 129.027, "shear_modulus_gpa": 55.062, "electronic_dielectric_constant": 4.191, "hse06_gap_between_levels_at_gamma_ev": 4.696, "failures": [], "structure_from_the_learned_potential": {"cubic_cell_side_angstrom": 10.638, "positions_angstrom": {"Al": [[10.29, 4.949, 5.591], [3.081, 7.55, 7.973], [4.355, 2.671, 9.016], [3.118, 4.743, 6.659], [2.361, 3.448, 0.997], [4.45, 10.188, 7.83], [2.88, 0.449, 4.775]], "Hf": [[7.094, 0.386, 9.266], [0.982, 1.194, 2.206]], "O": [[10.044, 0.824, 0.692], [6.292, 2.956, 4.659], [1.132, 0.278, 5.375], [8.696, 4.79, 4.399], [7.041, 2.759, 7.048], [0.198, 3.431, 4.498], [7.839, 6.509, 2.304], [3.079, 4.007, 2.525], [8.681, 1.82, 9.066], [1.871, 8.191, 6.467], [10.07, 1.034, 3.422], [7.468, 4.038, 10.397], [4.027, 9.473, 1.341], [8.721, 9.707, 9.392], [0.667, 3.214, 1.92], [7.058, 0.21, 3.615], [3.414, 7.194, 0.726], [0.215, 5.79, 3.68], [4.703, 0.935, 4.605], [6.103, 0.223, 7.393], [2.129, 6.277, 8.829], [0.712, 8.357, 3.563], [3.802, 6.386, 6.557], [1.891, 4.979, 0.33], [9.003, 5.909, 9.212], [6.993, 5.205, 7.649], [5.319, 9.819, 9.588], [0.687, 7.536, 1.042], [6.223, 8.52, 2.07], [10.475, 3.839, 9.368], [5.606, 5.997, 0.435], [3.86, 4.108, 8.123], [4.598, 7.007, 8.967], [7.164, 0.611, 0.684], [4.646, 8.539, 7.051], [2.503, 1.582, 3.443], [8.619, 0.98, 5.718], [8.817, 8.05, 4.246], [3.294, 10.404, 6.372], [6.252, 6.131, 5.225], [3.631, 1.139, 8.556], [3.155, 9.576, 3.753], [3.977, 3.457, 10.626], [2.886, 9.222, 8.676], [10.156, 9.307, 7.021], [0.51, 1.545, 7.534], [9.357, 3.817, 6.659], [9.722, 5.466, 1.16], [5.927, 2.079, 9.567], [7.393, 8.07, 6.951], [9.187, 9.118, 1.667], [1.497, 10.0, 1.349], [7.2, 7.614, 9.814], [4.905, 1.409, 1.95], [0.932, 10.57, 9.415], [5.469, 8.728, 4.512], [2.98, 6.837, 3.757], [5.756, 3.862, 2.308], [1.472, 5.019, 6.028], [8.254, 2.614, 2.081], [10.629, 7.863, 9.327], [9.888, 6.549, 6.413], [3.597, 3.966, 5.104], [1.886, 1.872, 0.305]], "Y": [[3.098, 0.056, 10.401]], "Zr": [[6.954, 7.499, 3.844], [6.668, 1.2, 5.702], [7.623, 5.948, 0.299], [3.635, 8.208, 5.278], [3.718, 5.513, 10.127], [0.379, 5.893, 9.97], [10.562, 8.131, 5.494], [10.46, 9.372, 0.07], [5.188, 10.209, 2.93], [6.39, 2.642, 0.939], [7.261, 4.338, 5.708], [8.81, 7.911, 8.328], [8.392, 3.811, 8.511], [2.108, 4.974, 3.983], [0.026, 1.839, 9.548], [5.298, 8.116, 0.228], [9.867, 7.264, 2.518], [9.618, 3.974, 2.709], [2.375, 8.256, 2.172], [4.54, 2.836, 3.504], [1.403, 10.207, 7.41], [8.495, 0.419, 2.22], [5.897, 6.858, 7.266], [10.365, 1.76, 5.604]]}}, "structure_relaxed_by_dft": {"cubic_cell_side_angstrom": 10.638, "positions_angstrom": {"Al": [[10.284, 4.95, 5.57], [3.07, 7.551, 7.969], [4.359, 2.672, 9.005], [3.111, 4.743, 6.658], [2.352, 3.453, 1.002], [4.461, 10.183, 7.832], [2.876, 0.448, 4.774]], "Hf": [[7.101, 0.386, 9.262], [0.978, 1.199, 2.202]], "O": [[10.043, 0.829, 0.702], [6.3, 2.945, 4.657], [1.135, 0.27, 5.377], [8.684, 4.799, 4.374], [7.038, 2.752, 7.052], [0.176, 3.427, 4.489], [7.84, 6.531, 2.3], [3.082, 4.005, 2.524], [8.684, 1.811, 9.069], [1.874, 8.188, 6.475], [10.064, 1.035, 3.425], [7.486, 4.032, 10.408], [4.021, 9.474, 1.333], [8.72, 9.708, 9.399], [0.667, 3.218, 1.917], [7.056, 0.209, 3.621], [3.422, 7.188, 0.737], [0.224, 5.799, 3.701], [4.692, 0.937, 4.601], [6.105, 0.222, 7.394], [2.123, 6.286, 8.83], [0.715, 8.358, 3.565], [3.793, 6.385, 6.557], [1.892, 4.982, 0.33], [8.993, 5.902, 9.206], [6.984, 5.193, 7.66], [5.321, 9.825, 9.586], [0.696, 7.537, 1.047], [6.231, 8.539, 2.065], [10.478, 3.842, 9.362], [5.605, 5.987, 0.425], [3.852, 4.106, 8.118], [4.59, 7.01, 8.966], [7.157, 0.598, 0.678], [4.654, 8.536, 7.048], [2.494, 1.584, 3.449], [8.62, 0.965, 5.743], [8.822, 8.055, 4.251], [3.303, 10.392, 6.365], [6.257, 6.125, 5.238], [3.636, 1.138, 8.546], [3.154, 9.583, 3.752], [3.973, 3.452, 10.617], [2.894, 9.224, 8.675], [10.164, 9.305, 7.039], [0.517, 1.553, 7.531], [9.339, 3.827, 6.642], [9.716, 5.466, 1.172], [5.934, 2.088, 9.556], [7.389, 8.062, 6.961], [9.198, 9.118, 1.673], [1.499, 10.005, 1.356], [7.202, 7.618, 9.829], [4.904, 1.412, 1.944], [0.94, 10.573, 9.42], [5.47, 8.727, 4.502], [2.989, 6.843, 3.751], [5.754, 3.869, 2.303], [1.467, 5.011, 6.017], [8.241, 2.599, 2.076], [10.628, 7.859, 9.335], [9.886, 6.546, 6.401], [3.599, 3.971, 5.105], [1.889, 1.875, 0.314]], "Y": [[3.102, 0.068, 10.401]], "Zr": [[6.959, 7.494, 3.852], [6.665, 1.184, 5.69], [7.625, 5.947, 0.302], [3.641, 8.217, 5.28], [3.723, 5.515, 10.137], [0.378, 5.886, 9.969], [10.561, 8.135, 5.491], [10.464, 9.376, 0.069], [5.181, 10.205, 2.922], [6.383, 2.64, 0.935], [7.267, 4.329, 5.71], [8.811, 7.913, 8.332], [8.38, 3.804, 8.513], [2.117, 4.986, 3.98], [0.03, 1.844, 9.546], [5.3, 8.117, 0.227], [9.873, 7.27, 2.515], [9.602, 3.961, 2.702], [2.376, 8.256, 2.176], [4.538, 2.84, 3.505], [1.408, 10.21, 7.41], [8.491, 0.414, 2.221], [5.888, 6.844, 7.27], [10.358, 1.758, 5.602]]}}, "run_times": ["melt and quench on the learned potential PET-MAD-S 1.6 (with VASP's single points, to correct its pressure), 6 runs (98 to 103 atoms): 5,098 to 7,643 s each on 4 vCPUs (AMD EPYC).", "r²SCAN+rVV10 relaxation in VASP, 6 runs (98 to 103 atoms): 388 to 846 s each on 16 vCPUs (AMD EPYC, Intel Xeon).", "r²SCAN response to a field in VASP, 4 runs (98 to 103 atoms): 868 to 2,464 s each on 16 vCPUs (AMD EPYC, Intel Xeon).", "r²SCAN+rVV10 force constants in VASP, 4 runs (98 to 103 atoms): 522 to 696 s each on 16 vCPUs (AMD EPYC, Intel Xeon).", "r²SCAN+rVV10 elastic constants in VASP, 6 runs (98 to 103 atoms): 728 to 1,313 s each on 16 vCPUs (AMD EPYC).", "HSE06 levels in VASP, 4 runs (98 to 103 atoms): 269 to 297 s each on 16 vCPUs (AMD EPYC, Intel Xeon).", "r²SCAN optical spectrum in VASP, 4 runs (98 to 103 atoms): 534 to 824 s each on 16 vCPUs (AMD EPYC, Intel Xeon)."]}